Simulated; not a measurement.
{"fragment": "SiH2Cl", "formula": "SiH2Cl", "covered_by": "Si*, 16 in the cell, or 13.7 a nm²", "face": "CoSi(100)", "about": "Part of a network of reactions for the thermal atomic layer deposition of CoSi on itself. The slab was cut from the crystal at rev-vdW-DF2's lattice (a = 4.419 Å), and is 7.5 Å thick, with its lowest 50% of atoms held and Co and Si outermost. In rev-vdW-DF2 it had the lowest surface energy, by only 1 to 3%, of 29 endings of 6 low-index faces that aren't polar, each in its smallest cell, at chemical potentials midway between those of the film's equilibria with its two neighbouring solids. In rev-vdW-DF2's tests of this slab with Cl, CO and an adatom, a finer k-mesh than the energies' moved an energy of adsorption by up to 0.008 eV (0.5%), a wider cell (where the site was the same) by 0.005 eV (0.3%), and more held layers by 0.01 eV (0.7%), where the percentages are of those energies' mean size. The clean slab has no moment in rev-vdW-DF2, but r²SCAN+rVV10 has a magnetic state that is 20 meV an atom lower, which isn't used.", "method": "Plane-wave PAW DFT in our DFT code. rev-vdW-DF2 made the structures and vibrations, from starts that learned potentials proposed, and r²SCAN+rVV10, optB88-vdW and RPBE are single points on those structures. optB88-vdW is close kin to rev-vdW-DF2, so their agreement shows little. RPBE has no dispersion, so it binds large fragments too weakly, to the slab and to each other. A star marks what is adsorbed. Energies are electronic, with no zero-point energy unless they say so. PET-MAD ran with D3 dispersion. The slab is Co48Si48, with its lowest 48 atoms held, in a cell of 1.17 nm² by 27.5 Å, with a dipole correction. Its k-mesh is 2×2 shifted for structures and 3×3 for energies, which are extrapolated from a Gaussian smearing of 0.2 eV. Each energy had a search for lower electronic states. rev-vdW-DF2's also tested for a magnet, and the other methods have spin only where it found one. In a bond or a structure the slab's atoms are marked (s) and the layer's (l), and z is from the slab's highest atom under the layer alone. Atoms count as bonded within 1.22 times the sum of their covalent radii plus 0.1 Å, and hollows of different stacking aren't told apart. Wavenumbers are with the slab held still, so by the reduced mass the stretch of a bond to one of its atoms is too low, by up to about half where that atom is much the lighter. The layer is held still too, so the stretch of a heavy atom's bond to one of its light atoms can be several times too low. The layer serves as the surface. Its atoms stay near their places in the lowest arrangement found in which all touch the slab, and none of the slab's moves by over about 1.8 Å. Each energy is taken against that layer alone. Whatever the equation names is added to the whole layer. Whether such a layer would form, or last at a process's temperature, isn't tested here.", "the_layer_alone_in_rev-vdW-DF2": {"copies_by_their_bonds": {"Si to 1 Co and 1 Si": 6, "Si to 2 Co and 1 Si": 3, "Si to 1 Co": 2, "Si to 2 Co and 2 Si": 2, "Si to 1 Si": 2, "Si to 2 Co and 3 Si": 1}, "contacts_of_bonding_length_between_copies": {"Si–Si": 22}}, "known_errors": ["Against 9 binding energies of H, O and small molecules on Ru, Rh and Ir, derived from measurements, the mean absolute error was 0.33 eV (29% of the mean size) in rev-vdW-DF2, 0.49 (43%) in r²SCAN+rVV10, 0.33 (29%) in optB88-vdW and 0.29 (25%) in RPBE. In rev-vdW-DF2, all of them were too strong. RPBE's error is mostly that of NH₃ and two alkanes, which it binds too weakly or not at all. In rev-vdW-DF2, 7 differences between them of over 0.2 eV (0.61 on average) were 25% off, and 100% had the right sign. So rev-vdW-DF2 missed our pass mark (0.2 eV and 25%, with differences under 50% off and 85% right in sign). Trends between faces are barely tested. No measured case had a halogen, a precursor or a large ligand, or was on Mo or a compound.", "That check is of clean faces. Among spectators only two values were checked, water's binding among O on Ru and CO's barrier to burning among O on Rh (with 0.44 of a layer, against the measured 0.5), and the mean absolute error was 0.18 eV (20% of the mean size) in rev-vdW-DF2, 0.33 (37%) in r²SCAN+rVV10, 0.18 (21%) in optB88-vdW and 0.27 (30%) in RPBE. These are too few for a pass.", "A lower arrangement may exist. A fragment that is no step's reactant has seldom had such a start.", "Of 161 random states and tops on covered faces, a search twice as long from another seed found one lower by over 0.1 eV for 29 (18%), by 1.12 eV at most, and only a higher one for 25. It found one for 1 of the 2 that had none.", "In 14 random cases with no spin in the narrower cells, VASP's r²SCAN+rVV10 gave the saddles' heights over their two ends within 0.008 eV of this program's on average (1.0% of their mean size), and 0.04 eV at worst."], "search": "The learned potential PET-MAD relaxed 40 starts, and then 16 changes to the lowest. Another learned potential relaxed the lowest again, with more starts. DFT relaxed 5 of the proposed structures.", "reaction": "SiH4(g) + HCl(g) → SiH2Cl* + 1.5 H2(g)", "its_energy_eV": {"covered": {"rev-vdW-DF2": -1.59, "r²SCAN+rVV10": -1.63, "optB88-vdW": -1.68, "RPBE": -1.25, "range": "0.43 eV, 28% of their mean size (0.09 eV without RPBE)", "signs": "agree"}, "clean": {"rev-vdW-DF2": -2.28, "r²SCAN+rVV10": -2.54, "optB88-vdW": -2.12, "RPBE": -1.39}}, "rise_from_the_clean_face_eV": {"rev-vdW-DF2": 0.69, "r²SCAN+rVV10": 0.91, "optB88-vdW": 0.43, "RPBE": 0.14, "range": "0.77 eV, 142% of their mean size (0.48 eV without RPBE)", "signs": "agree"}, "in_rev-vdW-DF2": {"bonded": "Si to 1 Si", "bonded_on_the_clean_face": "Si to 2 Co and 2 Si; H to 1 Co; Cl to 1 Co", "bonds_to_the_slab_Å": {"Si1–Si(l)": [2.35]}, "own_bonds_Å": {"Si1–H2": 1.49, "Si1–H3": 1.49, "Si1–Cl4": 2.08}, "bader_charge_e": -0.04, "bader_charges_e": {"Si1": 1.98, "H2": -0.63, "H3": -0.64, "Cl4": -0.75}, "work_function_eV": {"the_layer_alone": 4.54, "with_it": 4.74}, "wavenumbers_cm-1": "19 25 64 108 291 447 502 650 765 901 2144 2161", "structure_Å": "Si1 0.00 0.00 5.08; H2 -1.08 0.81 5.71; H3 -0.09 -1.41 5.55; Cl4 1.83 0.77 5.72; Si(l) 0.01 0.19 2.74"}, "run_times": ["a search for a fragment's layers with the learned potential PET-MAD (120 atoms): 4,148 s on 16 vCPUs (AMD EPYC).", "anneals by molecular dynamics, and relaxations with a learned potential, and not DFT (112 atoms): 157 s on one shared H100.", "relaxations with a learned potential, and not DFT, 2 runs (112 to 116 atoms): 2 to 12 s each on one shared H100.", "rev-vdW-DF2 relaxation of a slab in our DFT code, 10 runs (112 to 116 atoms): 84 to 573 s each on 16 vCPUs (AMD EPYC, Intel Xeon).", "rev-vdW-DF2 single point on a slab in our DFT code, with a search for lower electronic states, 4 runs (112 to 116 atoms): 28 to 774 s each on 16 vCPUs (AMD EPYC, Intel Xeon).", "a search for a fragment's poses with the learned potential PET-MAD (116 atoms): 329 s on 16 vCPUs (AMD EPYC).", "r²SCAN+rVV10 single point on a slab in our DFT code, with a search for lower electronic states, 2 runs (112 to 116 atoms): 271 to 374 s each on 16 vCPUs (Intel Xeon).", "optB88-vdW single point on a slab in our DFT code, with a search for lower electronic states, 2 runs (112 to 116 atoms): 52 to 217 s each on 16 vCPUs (AMD EPYC, Intel Xeon).", "RPBE single point on a slab in our DFT code, with a search for lower electronic states, 2 runs (112 to 116 atoms): 97 to 156 s each on 16 vCPUs (AMD EPYC, Intel Xeon).", "rev-vdW-DF2 force constants of an adsorbate by finite differences in our DFT code (116 atoms): 1,273 s on 16 vCPUs (Intel Xeon)."]}